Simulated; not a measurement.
{"material": "amorphous SiO₂/largely crystalline HfO₂ with an oxide layer of 75% Ba and 25% Ga", "family": "dipole layers between amorphous silica and largely crystalline hafnia", "design": {"dopant": "Ba", "codopant": "Ga", "share": 25}, "added_cations_1e14_per_cm2": {"Ba": 5.44, "Ga": 1.81}, "method": "Learned potentials made this structure. NEP89 quenched the two films, and PET-MAD relaxed them, and then, with every mass set to 25 u, melted the middle of the stack at 5000 K, held it at 3200 K for 4.5 ps, cooled it to 1400 K in 9 ps and then to 100 K, and relaxed it. r²SCAN at 500 eV (PAW, Γ point, dipole correction) then relaxed it for up to 12 steps, towards 0.12 eV/Å. Atoms tagged 0 stayed where the potentials put them, and those tagged 2 moved as one body. The undoped stacks' and crystalline oxides' values were calculated beforehand in the DFT code, with the same PAW files. A threshold shift is the vacuum step of a blank, which is the same stack with a layer of HfO₂, less this stack's.", "check_against_measurements": "This method missed its check: for six elements, differences between mean shifts were 0.32 V off, where 0.25 was allowed and predicting no change gives 0.44. That supports a large change's direction, and not its size. The other quantities are unchecked. No measured shift was compared for Ba. No measured shift was compared for Ga.", "limits": "There is no silicon channel, gate metal or fixed charge, and the layer was put at the interface by hand. The potentials have no explicit long-range electrostatics. PET-MAD's energies favour large dipoles more than r²SCAN's do, so it probably exaggerates differences between layers. The slab's free faces can set its gap. The melt's height is fixed by an assumed volume for each oxide, which the added thickness mostly repeats.", "note": "This is one small glass. Its step scatters from glass to glass by 0.6 to 1.2 V, depending on the layer, so only the mean of many is a prediction. A state's shares are as the DFT code divides it among the atoms, and another division would give other shares.", "zero_of_the_shifts": "The blank only adds HfO₂ to HfO₂, which should shift nothing, yet its vacuum step lies 0.26 ± 0.05 V from that of the stack with no layer, for an unknown cause. So the zero of these shifts is unsure by about that much, and those from the blank were mostly more negative than the measured ones.", "threshold_shift_of_all_cells_V": {"mean": -0.986, "standard_error": 0.088, "cells": 128, "mean_from_the_stack_with_no_layer": -0.721}, "r2SCAN": {"vacuum_step_hafnia_less_silica_eV": 0.11, "slab_gap_eV": 3.184, "highest_filled_state_shares": {"O": 0.93, "Si": 0.0, "Hf": 0.01, "Ba": 0.04, "Ga": 0.01}, "lowest_empty_state_shares": {"O": 0.64, "Si": 0.35, "Hf": 0.0, "Ba": 0.01, "Ga": 0.0}, "threshold_shift_V": -1.629, "largest_force_left_eV_per_angstrom": 0.257, "dopants": {"Ba": {"effective_coordination_number": 6.32, "oxygen_bond_angstrom": 2.764, "share_of_its_oxygens_on_Si": 0.53, "share_of_its_oxygens_on_Hf": 0.43}, "Ga": {"effective_coordination_number": 4.3, "oxygen_bond_angstrom": 1.912, "share_of_its_oxygens_on_Si": 0.0, "share_of_its_oxygens_on_Hf": 0.89}}, "Si_O_Si_bridges": 45, "oxygens_on_one_Si": 6, "O_O_bonds": 0}, "structure_from_the_learned_potentials": {"cell_angstrom": [10.5, 10.5, 30.0], "elements": "O Si O Si O O O Si O O Si Si O O Si Si O Si O Si O O O O O O Si O O Si Si O Si O O O O O O O O O Si O Si Si Si Si O O O O O O O O Si Si O O O O Si Si O O Si O O O O Si O O Hf O Hf O O O O O O O Hf Hf O Hf O O O O O O O O O O O Hf O Hf O O O Hf Hf O Hf O Hf O O O O Hf O O O O O Hf Hf Hf O Hf O Hf O O O O O Hf Hf O Hf Hf Hf O Hf O Hf O Ba O Ga O O Ga O O O O Ba Ba O Ba Ba O Ba", "tags": "10011010111001110001011000111001110010000001100101111000100010110011111012112111111111122212211122222221211122212221212122211111222121122221112211111111111111111", "positions_angstrom": [[8.895, 4.552, 10.74], [8.084, 5.656, 6.866], [2.458, 1.23, 8.062], [0.811, 1.139, 13.96], [4.231, 6.473, 10.233], [4.621, 7.228, 5.771], [2.245, 2.874, 10.209], [8.967, 0.831, 7.45], [4.209, 9.113, 11.424], [6.177, 7.915, 10.696], [2.043, 1.717, 11.412], [7.81, 8.662, 7.067], [7.625, 8.585, 8.7], [8.802, 7.042, 10.972], [4.693, 7.548, 11.431], [6.198, 8.794, 9.393], [8.011, 5.58, 8.494], [2.859, 3.557, 6.033], [8.404, 7.239, 6.539], [9.061, 6.918, 12.597], [5.014, 1.647, 7.508], [8.636, 8.457, 13.133], [9.949, 1.71, 14.683], [6.356, 9.006, 6.435], [0.539, 3.223, 8.23], [4.599, 8.04, 8.234], [5.474, 2.549, 11.44], [10.431, 6.547, 13.324], [4.599, 9.955, 13.911], [5.016, 5.669, 6.185], [3.93, 6.607, 8.66], [5.661, 0.991, 11.988], [1.251, 7.377, 9.608], [4.435, 6.876, 12.819], [9.648, 1.973, 6.501], [4.716, 5.544, 7.763], [1.023, 0.761, 10.62], [10.43, 6.488, 9.218], [6.643, 5.344, 6.101], [5.637, 10.237, 9.024], [2.336, 6.854, 8.418], [2.965, 3.714, 7.644], [6.07, 1.26, 8.655], [6.612, 3.636, 11.854], [4.482, 10.446, 12.405], [10.417, 3.417, 6.712], [4.815, 8.59, 6.705], [9.292, 9.86, 12.568], [9.85, 0.458, 8.744], [9.497, 9.687, 10.98], [8.342, 0.602, 12.92], [1.228, 2.248, 12.746], [1.758, 7.151, 11.085], [3.967, 4.629, 5.438], [7.546, 1.38, 8.008], [0.984, 8.976, 9.31], [8.45, 1.901, 13.932], [3.644, 0.997, 6.92], [3.87, 9.921, 6.49], [9.304, 4.615, 6.481], [4.086, 3.139, 11.908], [1.226, 3.705, 5.729], [9.023, 5.914, 9.811], [8.038, 4.304, 12.138], [8.76, 9.914, 6.662], [3.258, 1.998, 5.673], [0.11, 10.182, 9.91], [7.297, 1.857, 15.0], [5.809, 2.289, 9.841], [7.939, 5.736, 12.957], [0.252, 10.205, 13.25], [2.073, 2.758, 8.596], [8.411, 5.246, 20.597], [3.206, 9.111, 22.74], [8.454, 3.929, 19.083], [1.521, 7.742, 20.865], [1.454, 7.997, 23.026], [3.312, 4.951, 18.992], [8.446, 7.732, 20.913], [1.429, 2.462, 20.786], [2.34, 6.687, 15.696], [8.36, 9.074, 17.038], [4.944, 2.406, 20.915], [10.164, 5.112, 18.768], [3.211, 1.052, 20.381], [3.248, 6.353, 20.475], [5.173, 10.49, 20.139], [10.205, 0.084, 24.129], [8.453, 4.181, 24.555], [4.952, 4.181, 24.562], [4.853, 7.746, 20.847], [8.456, 1.376, 24.504], [1.456, 9.435, 24.552], [6.552, 5.095, 18.896], [1.796, 4.412, 17.113], [6.745, 2.479, 18.913], [10.204, 9.111, 22.739], [8.453, 9.433, 24.555], [4.954, 6.624, 24.505], [3.206, 5.331, 24.131], [10.201, 1.334, 22.544], [3.206, 0.08, 24.131], [1.451, 6.625, 24.498], [8.126, 4.353, 17.016], [1.45, 1.377, 24.501], [10.261, 1.188, 20.339], [10.154, 6.423, 20.404], [0.136, 0.027, 18.7], [6.704, 0.082, 24.131], [3.207, 3.861, 22.74], [8.452, 2.746, 23.029], [8.502, 2.446, 20.877], [6.7, 3.862, 22.741], [3.206, 1.334, 22.549], [4.955, 9.432, 24.558], [1.419, 3.86, 19.036], [6.699, 6.585, 22.549], [3.052, 10.087, 18.883], [6.702, 9.113, 22.739], [1.434, 10.438, 20.84], [10.204, 6.584, 22.544], [8.453, 7.997, 23.028], [6.703, 5.33, 24.133], [1.354, 9.118, 19.322], [4.967, 5.191, 20.787], [3.414, 5.792, 17.034], [8.8, 3.254, 13.09], [4.838, 8.935, 18.823], [1.457, 4.183, 24.554], [3.205, 6.584, 22.547], [4.958, 1.375, 24.507], [8.297, 10.48, 19.835], [8.456, 6.622, 24.498], [4.938, 3.712, 19.305], [6.672, 6.507, 20.452], [10.205, 3.859, 22.739], [4.954, 7.994, 23.03], [1.456, 2.746, 23.027], [10.205, 5.331, 24.128], [1.423, 5.247, 20.555], [6.79, 1.177, 20.451], [10.171, 7.866, 18.95], [4.953, 2.744, 23.031], [6.703, 1.336, 22.547], [8.754, 1.022, 17.024], [4.836, 3.903, 17.14], [6.394, 4.934, 16.965], [3.093, 0.689, 12.028], [5.218, 9.719, 17.12], [8.443, 8.788, 18.841], [6.692, 7.953, 18.998], [5.355, 6.354, 16.429], [3.226, 2.416, 18.923], [1.964, 0.739, 14.944], [10.328, 5.731, 16.082], [2.273, 8.427, 13.82], [3.283, 7.427, 18.583], [2.5, 5.043, 12.314], [6.488, 8.476, 15.314], [10.124, 2.619, 18.844], [4.215, 1.353, 16.059]]}, "structure_after_r2SCAN": {"cell_angstrom": [10.5, 10.5, 30.0], "elements": "O Si O Si O O O Si O O Si Si O O Si Si O Si O Si O O O O O O Si O O Si Si O Si O O O O O O O O O Si O Si Si Si Si O O O O O O O O Si Si O O O O Si Si O O Si O O O O Si O O Hf O Hf O O O O O O O Hf Hf O Hf O O O O O O O O O O O Hf O Hf O O O Hf Hf O Hf O Hf O O O O Hf O O O O O Hf Hf Hf O Hf O Hf O O O O O Hf Hf O Hf Hf Hf O Hf O Hf O Ba O Ga O O Ga O O O O Ba Ba O Ba Ba O Ba", "tags": "10011010111001110001011000111001110010000001100101111000100010110011111012112111111111122212211122222221211122212221212122211111222121122221112211111111111111111", "positions_angstrom": [[8.714, 4.598, 10.75], [8.084, 5.656, 6.866], [2.458, 1.23, 8.062], [0.769, 1.139, 13.908], [4.26, 6.396, 10.205], [4.621, 7.228, 5.771], [2.249, 2.937, 10.179], [8.967, 0.831, 7.45], [4.16, 9.015, 11.274], [6.19, 7.884, 10.681], [2.246, 1.782, 11.45], [7.81, 8.662, 7.067], [7.625, 8.585, 8.7], [8.732, 7.111, 10.873], [4.701, 7.471, 11.38], [6.197, 8.792, 9.398], [8.011, 5.58, 8.494], [2.859, 3.557, 6.033], [8.404, 7.239, 6.539], [8.905, 7.034, 12.494], [5.014, 1.647, 7.508], [8.465, 8.587, 12.98], [9.898, 1.758, 14.579], [6.356, 9.006, 6.435], [0.539, 3.223, 8.23], [4.599, 8.04, 8.234], [5.392, 2.425, 11.442], [10.255, 6.649, 13.226], [4.597, 9.693, 13.785], [5.016, 5.669, 6.185], [3.93, 6.607, 8.66], [5.597, 0.861, 11.927], [1.253, 7.38, 9.615], [4.517, 6.812, 12.78], [9.648, 1.973, 6.501], [4.716, 5.544, 7.763], [1.151, 0.823, 10.59], [10.43, 6.488, 9.218], [6.643, 5.344, 6.101], [5.637, 10.237, 9.024], [2.336, 6.854, 8.418], [2.965, 3.714, 7.644], [6.07, 1.26, 8.655], [6.392, 3.633, 11.922], [4.428, 10.283, 12.329], [10.417, 3.417, 6.712], [4.815, 8.59, 6.705], [9.216, 9.965, 12.453], [9.85, 0.458, 8.744], [9.552, 9.718, 10.913], [8.364, 0.808, 12.661], [1.297, 2.249, 12.753], [1.776, 7.118, 11.086], [3.967, 4.629, 5.438], [7.546, 1.38, 8.008], [0.984, 8.976, 9.31], [8.403, 1.969, 13.853], [3.644, 0.997, 6.92], [3.87, 9.921, 6.49], [9.304, 4.615, 6.481], [3.881, 2.81, 11.873], [1.226, 3.705, 5.729], [9.0, 5.93, 9.797], [7.831, 4.387, 12.133], [8.76, 9.914, 6.662], [3.258, 1.998, 5.673], [0.203, 10.256, 9.902], [7.206, 1.71, 14.836], [5.783, 2.278, 9.853], [7.721, 5.882, 12.851], [0.139, 10.221, 13.22], [2.073, 2.758, 8.596], [8.345, 4.689, 20.031], [3.153, 8.564, 22.18], [8.396, 3.372, 18.497], [1.481, 7.191, 20.328], [1.4, 7.45, 22.466], [3.248, 4.414, 18.456], [8.428, 7.208, 20.282], [1.364, 1.914, 20.202], [2.367, 6.194, 15.059], [8.456, 8.195, 16.551], [4.887, 1.876, 20.356], [10.112, 4.514, 18.259], [3.151, 0.513, 19.832], [3.178, 5.815, 19.928], [5.072, 9.946, 19.684], [10.151, -0.463, 23.568], [8.4, 3.635, 23.995], [4.898, 3.634, 24.002], [4.783, 7.208, 20.297], [8.402, 0.829, 23.944], [1.403, 8.889, 23.992], [6.471, 4.516, 18.358], [1.716, 3.988, 16.569], [6.666, 1.908, 18.328], [10.15, 8.564, 22.179], [8.399, 8.886, 23.994], [4.9, 6.077, 23.945], [3.152, 4.784, 23.571], [10.148, 0.787, 21.984], [3.153, -0.466, 23.571], [1.398, 6.078, 23.937], [8.099, 3.994, 16.505], [1.396, 0.83, 23.941], [10.215, 0.655, 19.78], [10.131, 5.828, 19.866], [0.027, -0.59, 18.196], [6.651, -0.465, 23.571], [3.153, 3.315, 22.18], [8.399, 2.199, 22.469], [8.439, 1.87, 20.311], [6.647, 3.316, 22.181], [3.152, 0.788, 21.989], [4.901, 8.885, 23.998], [1.358, 3.317, 18.441], [6.645, 6.038, 21.989], [3.003, 9.561, 18.306], [6.648, 8.566, 22.179], [1.395, 9.895, 20.297], [10.15, 6.037, 21.984], [8.399, 7.45, 22.468], [6.649, 4.784, 23.573], [1.324, 8.568, 18.794], [4.901, 4.65, 20.258], [3.343, 5.302, 16.504], [8.624, 3.429, 13.15], [4.801, 8.409, 18.365], [1.403, 3.636, 23.994], [3.152, 6.038, 21.987], [4.904, 0.828, 23.947], [8.138, 9.882, 19.221], [8.402, 6.076, 23.938], [4.868, 3.188, 18.772], [6.598, 5.908, 19.901], [10.152, 3.313, 22.179], [4.9, 7.448, 22.47], [1.402, 2.199, 22.467], [10.152, 4.784, 23.568], [1.379, 4.681, 20.009], [6.72, 0.636, 19.892], [10.244, 7.208, 18.368], [4.9, 2.197, 22.471], [6.649, 0.79, 21.987], [8.571, 0.227, 16.563], [4.752, 3.413, 16.61], [6.328, 4.395, 16.414], [3.01, 0.499, 12.098], [5.424, 9.301, 16.787], [8.386, 8.108, 18.401], [6.594, 7.33, 18.458], [5.273, 5.806, 15.891], [3.181, 1.87, 18.356], [1.873, 0.602, 14.883], [10.091, 5.705, 15.877], [2.096, 8.42, 13.654], [3.216, 6.91, 18.022], [2.431, 5.048, 12.566], [6.312, 7.886, 14.872], [10.041, 2.026, 18.249], [4.25, 0.932, 15.866]]}, "run_times": ["melt and quench of 2 cells with the learned potential PET-MAD, 64 runs (161 atoms): 2,061 to 5,702 s each on 4 vCPUs (AMD EPYC, Intel Xeon).", "r²SCAN relaxation, 128 runs (161 atoms): 118 to 1,322 s each on 16 vCPUs (AMD EPYC, Intel Xeon).", "HSE06 single point, 4 runs (161 atoms): 533 to 965 s each on 16 vCPUs (AMD EPYC, Intel Xeon)."]}